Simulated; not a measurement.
{"formula": "C8H14F3PS", "space_group": "P-1", "property": "refractive index and optical absorption", "method": {"name": "r²SCAN+rVV10 by independent particles, moved to HSE06's gap, without excitons, local fields, phonons or spin–orbit coupling", "program": "dft", "known_error": "In our tests on three crystals of molecules or rare-gas atoms the refractive index was 6 to 9% too high, partly because their relaxed cells are denser than the measured ones."}, "notes": ["Local fields, which are strong in a molecule or a molecular ion, would lower the index most along its bonds, and can halve the birefringence.", "The onsets rest on HSE06's gap, which is too narrow in such crystals, and leave out excitons, which lower a real edge and so take back much of that error, or reverse it. In our two tests, that gap lay 0.3 and 0.4 eV above the measured edge of absorption.", "The remaining notes are on the crystal's structure and ground state.", "In a crystal of molecules, the gap in r²SCAN+rVV10 was typically 35 to 45% narrower than by G₀W₀ in our tests."], "values": {"refractive_index_at_long_wavelengths": 1.66, "electronic_permittivity": 2.76, "refractive_index_at_589_nm": 1.68, "refractive_index_at_589_nm_by_polarisation": {"at 13° from b": 1.61, "nearly perpendicular to the ab plane": 1.68, "at 13° from a": 1.75}, "birefringence_at_long_wavelengths": 0.123, "birefringence_at_589_nm": 0.136, "abbe_number": 40, "onset_of_direct_absorption_at_1_per_μm_eV": 5.28, "onset_above_band_gap_eV": 0.04, "onset_of_direct_absorption_at_10_per_μm_eV": 5.46, "direct_absorption_at_589_nm_per_μm": 0, "efficiency_of_an_ideal_solar_cell_0.5_μm_thick_by_direct_absorption_percent": 0.0}, "structure": {"cell": {"a": 6.564, "b": 8.486, "c": 9.822, "alpha": 83.11, "beta": 72.27, "gamma": 88.8}, "sites": [["C", "2i", 0.0438, 0.0324, 0.2698], ["C", "2i", 0.1742, 0.6853, 0.1651], ["C", "2i", 0.2098, 0.7465, 0.0069], ["C", "2i", 0.2101, 0.5071, 0.1861], ["C", "2i", 0.2841, 1.002, 0.2248], ["C", "2i", 0.2594, 0.7198, 0.4247], ["C", "2i", 0.3966, 0.0883, 0.3102], ["C", "2i", 0.3714, 0.6736, 0.5149], ["H", "2i", 0.0195, 0.1602, 0.2537], ["H", "2i", 0.0317, 0.0087, 0.6164], ["H", "2i", 0.0113, 0.7117, 0.2286], ["H", "2i", 0.0385, 0.0249, 0.7928], ["H", "2i", 0.0993, 0.6848, 0.967], ["H", "2i", 0.1046, 0.4456, 0.1419], ["H", "2i", 0.1835, 0.8739, 0.9894], ["H", "2i", 0.1758, 0.4613, 0.2995], ["H", "2i", 0.3524, 0.0446, 0.1099], ["H", "2i", 0.3725, 0.722, 0.9431], ["H", "2i", 0.3301, 0.0511, 0.4257], ["H", "2i", 0.3748, 0.4792, 0.1289], ["H", "2i", 0.3723, 0.2157, 0.292], ["H", "2i", 0.4317, 0.9334, 0.7219], ["P", "2i", 0.3537, 0.7915, 0.2342], ["S", "2i", 0.3429, 0.2437, 0.8565], ["F", "2i", 0.0426, 0.7117, 0.4833], ["F", "2i", 0.2824, 0.6232, 0.6516], ["F", "2i", 0.4198, 0.3302, 0.52]], "relaxed_in": "r²SCAN+rVV10", "starting_structure": "a measured one from the Crystallography Open Database"}, "ground_state": {"method": "r²SCAN+rVV10", "program": "dft", "energy_above_hull_meV_per_atom": 196, "magnetic_order": "none"}, "notes_on_the_results": {"notes": ["Every transition is moved up by 0.87 eV, which makes the least direct gap 5.28 eV, as in HSE06. The band gap in HSE06 is 5.24 eV, and without phonons nothing is absorbed between the two.", "The transition across r²SCAN+rVV10's least direct gap, at Γ, is weak: its Kane energy 2|p|²/m is 0.17 eV, as a mean over polarisations. The first transition at that point whose mean Kane energy is 1 eV or more lies 0.92 eV higher.", "Some polarisation reaches 1 per μm at 5.28 eV, and at 5.41 eV all of them do, a spread of 0.13 eV. The first polarisation lies at 29° from a and the last at 25° from b, 82° apart.", "Up to 12 eV, the mean ε₂, smoothed by 0.1 eV, has peaks of 0.56 at 5.5 eV, 2.6 at 6.2 eV, 1.4 at 6.9 eV and 3.7 at 11.3 eV.", "The remaining notes are on the crystal's structure and ground state.", "Its volume ends 6% smaller than in the measured structure from which it began. The calculation leaves out thermal and zero-point expansion."]}, "run_times": {"this_property": ["HSE06 single point with band energies (54 atoms, 12 k-points, bands at 8 k-points): 27 s on 16 vCPUs (AMD EPYC).", "r²SCAN+rVV10 single point with independent-particle optics (54 atoms, 40 k-points, 206 bands, k·p interpolation between the k-points): 39 s on 16 vCPUs (AMD EPYC).", "r²SCAN+rVV10 single point with independent-particle optics (54 atoms, 40 k-points, 1 k-point for the optics, 81 empty bands): 31 s on 16 vCPUs (AMD EPYC).", "Together these used 26 vCPU-minutes."]}}